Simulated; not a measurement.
{"formula": "TiV", "space_group": "P4/nmm", "property": "altermagnetism and spin splitting", "method": {"name": "r²SCAN", "program": "dft", "known_error": "Its classing of a given order agreed with a second analysis for all 137 antiferromagnets in our tests, so it is as sure as the calculated order and structure."}, "notes": ["In the calculated order, spins are opposed in half of the V–V pairs at 2.66 Å and in all at 3.12 Å. The real crystal's pattern can be another.", "The remaining notes are on the crystal's structure and ground state.", "r²SCAN can give a metal moments that are too large, or that the real one lacks, and can choose the wrong order.", "r²SCAN's large moments on V made several metals' volumes over 5% too large in our tests."], "caution": "The crystal's structure or ground state is in some doubt; see the notes after the results.", "structure": {"origin_choice": 2, "cell": {"a": 3.121, "c": 6.507}, "sites": [["Ti", "2c", 0.25, 0.25, 0.1399], ["V", "2c", 0.25, 0.25, 0.6137]], "relaxed_in": "r²SCAN", "starting_structure": "a calculated one from the Alexandria database"}, "values": {"is_altermagnet": false, "largest_spin_moment_within_a_sphere_μB": 1.58}, "ground_state": {"method": "r²SCAN", "program": "dft", "energy_above_hull_meV_per_atom": 44, "magnetic_order": "antiferromagnetic"}, "notes_on_the_results": {"notes": ["It isn't an altermagnet, since a translation takes one spin's atoms to the other's, which makes the two spins' bands the same at every k-point. None of the orders that were searched is one.", "The remaining notes are on the crystal's structure and ground state.", "In its magnetic order, a distortion strains the crystal by up to 1.9%, which is averaged out in the structure that is given."]}}